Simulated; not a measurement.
{"formula": "Mg6Zn5Sn", "space_group": "Immm", "property": "relaxed structure and formation energy", "method": {"name": "r²SCAN", "program": "dft", "known_error": "On alloys and other crystals with few anions or none in our tests, it missed measured formation enthalpies by 0.05 eV per atom and volumes by 1.5% on average. Its competing phases and elements may have used any of our builds. Put on one zero, their energies agreed within 0.13 meV per atom in nine of ten, but about one magnetic run in fifty ended in another state."}, "notes": ["DFT took every step of the relaxation. No distortion of lower symmetry was looked for, except any that an order of spins or orbitals brings, so the crystal may be unstable against one.", "The values with spin–orbit coupling rest on a further run, with no atom moved. All the others leave it out.", "The hull is built from a list of measured and predicted phases of these elements, in the same method. Most of those were relaxed by a learned potential and then loosely by DFT, which in a few left the potential's cell as it was.", "The states at the Fermi level are averaged over about 0.1 eV.", "A label such as Mg1 counts that element's sites, in the structure's order.", "The formation energy is relative to hcp Mg, hcp Zn and grey Sn.", "Our list of phases has no other structure of this formula, so none was compared.", "r²SCAN puts grey tin, the reference for Sn, about 0.1 eV per atom too far below white tin, the metal (against the real difference in Mehl et al., arXiv:2010.07168). So a metal's formation energy can be about 0.1 eV too high for each Sn atom, as our fit to measured intermetallics also finds, with a wide scatter. That changes its energy above the hull only where elemental Sn is a competing phase."], "caution": "Some of these results are doubtful; see the notes after them.", "structure": {"cell": {"a": 4.215, "b": 8.164, "c": 12.838}, "sites": [["Mg", "4g", 0, 0.2275, 0], ["Mg", "8l", 0, 0.2608, 0.3313], ["Zn", "2b", 0, 0.5, 0.5], ["Zn", "4i", 0, 0, 0.1733], ["Zn", "4j", 0.5, 0, 0.3307], ["Sn", "2c", 0.5, 0.5, 0]], "relaxed_in": "r²SCAN", "before_relaxation": {"source": "a calculated one from the Alexandria database", "space_group": "Immm", "cell": {"a": 4.268, "b": 8.146, "c": 13.164}, "sites": [["Mg", "4g", 0, 0.2277, 0], ["Mg", "8l", 0, 0.2614, 0.3311], ["Zn", "2b", 0, 0.5, 0.5], ["Zn", "4i", 0, 0, 0.1755], ["Zn", "4j", 0.5, 0, 0.3308], ["Sn", "2c", 0.5, 0.5, 0]]}}, "values": {"formation_energy_eV_per_atom": -0.05, "energy_above_hull_meV_per_atom": 118, "cohesive_energy_eV_per_atom": 1.79, "band_gap_eV": 0.0, "states_at_fermi_level_per_eV_per_atom": 0.32, "unenhanced_sommerfeld_coefficient_mJ_per_K2_per_mol_of_atoms": 0.75, "density_g_per_cm3": 4.45, "volume_Å3_per_atom": 18.41, "magnetic_order": "none", "formation_energy_with_spin_orbit_eV_per_atom": -0.05, "band_gap_with_spin_orbit_eV": 0.0, "states_at_fermi_level_with_spin_orbit_per_eV_per_atom": 0.32, "dimensions_of_bonding": 3, "is_polar": false, "nearest_neighbours_Å": {"Mg–Zn": 2.81, "Zn–Sn": 3.03}, "neighbours": {"Mg1": "6 Zn (2 at 2.81, 2 at 2.90 and 2 at 3.11 Å), 4 Mg at 3.02 Å and 2 Sn at 3.06 Å [cuboctahedron]", "Mg2": "7 Zn at 2.85 to 3.00 Å, 4 Mg (2 at 2.97 and 2 at 3.02 Å) and 1 Sn at 3.04 Å [cuboctahedron]", "Zn1": "8 Mg (4 at 2.81 and 4 at 2.92 Å) and 4 Zn at 3.06 Å [cuboctahedron]", "Zn2": "8 Mg (4 at 2.87, 2 at 2.90 and 2 at 2.94 Å) and 4 Zn (2 at 2.92 and 2 at 3.06 Å) [cuboctahedron]", "Zn3": "8 Mg (2 at 2.85, 4 at 3.00 and 2 at 3.11 Å), 2 Zn at 2.92 Å and 2 Sn at 3.03 Å [cuboctahedron]", "Sn": "4 Zn at 3.03 Å and 8 Mg (4 at 3.04 and 4 at 3.06 Å) [cuboctahedron]"}, "lowest_mixture_of_other_formulas": [{"formula": "MgZn2", "space_group": "P6_3/mmc", "share_of_atoms": 0.625, "formation_energy_eV_per_atom": -0.165, "structure_is_from": "the Materials Project"}, {"formula": "Mg2Sn", "space_group": "Fm-3m", "share_of_atoms": 0.25, "formation_energy_eV_per_atom": -0.26, "structure_is_from": "the Materials Project"}, {"formula": "Mg", "share_of_atoms": 0.125}], "energy_above_that_mixture_meV_per_atom": 118}, "notes_on_the_results": {"notes": ["Started from a learned potential's guess instead, DFT relaxes the crystal into another form, which isn't clearly lower.", "No lower state came from starting with parallel spins."]}, "run_times": {"relaxation_and_ground_state": ["The learned potential PET-MAD, first guess at the structure, which DFT may not use (12 atoms): 16 s on 4 vCPUs (AMD EPYC).", "r²SCAN single point, 9 runs (12 atoms): from 10 s (135 k-points, light settings) to 20 s (400 k-points) on 4 vCPUs (AMD EPYC), summing to 2.3 min.", "r²SCAN single point (12 atoms, 432 k-points): 6 s on 16 vCPUs (AMD EPYC).", "r²SCAN relaxation, 4 runs (12 atoms): from 10 s (189 k-points, 5 steps) to 17 s (432 k-points, 7 steps) on 16 vCPUs (AMD EPYC), summing to 52 s.", "r²SCAN relaxation (12 atoms, 80 k-points, 5 steps): 16 s on 4 vCPUs (AMD EPYC).", "r²SCAN single point with band energies (12 atoms, 225 k-points, bands at 193 k-points): 15 s on 16 vCPUs (AMD EPYC).", "r²SCAN single point with density of states (12 atoms, 128 k-points, 1,024-point k-mesh for the density of states): 12 s on 16 vCPUs (AMD EPYC).", "r²SCAN+SOC single point with density of states (12 atoms, 128 k-points, 1,024-point k-mesh for the density of states): 28 s on 16 vCPUs (AMD EPYC).", "Together these used 41 vCPU-minutes."]}}